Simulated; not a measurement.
{"formula": "BaZn2(PO4)2", "space_group": "P2_1/c", "property": "phonon spectrum", "method": {"name": "harmonic phonons by finite displacements in r²SCAN", "program": "The DFT code for the forces and phonopy 4.13 for the interpolation, with our own scripts for the force constants and sums", "known_error": "In our tests of r²SCAN on insulators without moments, the highest optical frequency at Γ, without any longitudinal shift, was typically 1.3% from the measured one (91 crystals) and the entropy at 298 K 1.2% (62), with nine in ten within about 6 and 4%, but one soft polar mode was 30% too low."}, "notes": ["The force constants are from frozen waves at 8 distinct wavevectors, on a superlattice that is at least 17 Å across.", "The LO–TO splitting is from Born charges and ε∞ found by perturbation theory with r²SCAN.", "The optical frequencies at Γ are without the shift of the longitudinal modes.", "The sums over the modes are given whether or not the crystal survives to each temperature, and leave out anharmonicity and thermal expansion.", "An instability between the calculated wavevectors could be missed, as could a weak one to a uniform strain.", "The Debye temperature is that of a Debye spectrum with the same mean frequency, and can lie far from the usual one, which rests on the sound waves.", "The dispersion's lines are in the reciprocal axes of the conventional cell, and run from Γ up to the wave that doubles the primitive cell. A point with * is interpolated, which is least sure for the lowest branches, and can make a real mode imaginary. At ζ = 0 the longitudinal modes have their shift for that direction. Only the lowest and the highest modes are listed, and … stands for the rest.", "Wavevectors q are in the reciprocal axes of the conventional cell.", "The remaining notes are on the crystal's structure and ground state.", "The gap in r²SCAN is typically 20 to 30% too narrow, by our tests."], "structure": {"cell": {"a": 8.594, "b": 9.773, "c": 9.141, "beta": 91.41}, "sites": [["Ba", "4e", 0.2466, 0.0843, 0.1041], ["Zn", "4e", 0.085, 0.6814, 0.0586], ["Zn", "4e", 0.4271, 0.0745, 0.7102], ["P", "4e", 0.0578, 0.0888, 0.742], ["P", "4e", 0.4528, 0.7029, 0.0734], ["O", "4e", 0.0058, 0.0513, 0.3076], ["O", "4e", 0.045, 0.6328, 0.6294], ["O", "4e", 0.0521, 0.1921, 0.6159], ["O", "4e", 0.226, 0.0799, 0.8042], ["O", "4e", 0.297, 0.6528, 0.0096], ["O", "4e", 0.4216, 0.1933, 0.5443], ["O", "4e", 0.4446, 0.6462, 0.6237], ["O", "4e", 0.4947, 0.1111, 0.2962]], "relaxed_in": "r²SCAN", "starting_structure": "a measured one from the Crystallography Open Database"}, "values": {"has_imaginary_modes": false, "highest_frequency_cm-1": 1151, "optical_frequencies_at_gamma_cm-1": [50, 51, 54, 59, 60, 62, 62, 70, 73, 77, 78, 85, 85, 89, 95, 95, 96, 97, 102, 103, 105, 110, 110, 113, 118, 119, 122, 123, 123, 130, 131, 132, 137, 137, 138, 141, 147, 147, 148, 151, 152, 153, 154, 164, 170, 171, 172, 176, 180, 182, 190, 199, 201, 213, 214, 216, 220, 239, 242, 244, 250, 269, 272, 276, 278, 287, 289, 301, 303, 309, 311, 311, 314, 355, 356, 361, 362, 374, 377, 377, 378, 388, 389, 396, 398, 428, 432, 433, 436, 486, 490, 497, 498, 500, 502, 503, 506, 538, 538, 539, 541, 555, 557, 562, 563, 571, 575, 576, 588, 588, 588, 594, 594, 630, 632, 632, 640, 640, 642, 649, 650, 955, 957, 964, 967, 970, 970, 974, 976, 985, 986, 1001, 1005, 1006, 1010, 1012, 1016, 1020, 1022, 1039, 1044, 1046, 1047, 1055, 1069, 1069, 1081, 1092, 1093, 1115, 1117, 1122, 1125], "highest_longitudinal_frequency_at_gamma_cm-1": 1151, "frequencies_at_zone_boundary_cm-1": {"q = (1/2, 0, 0)": [35, 37, 48, 53, 54, 61, 62, 63, 63, 67, 70, 70, 77, 78, 80, 81, 88, 90, 92, 92, 96, 101, 102, 107, 107, 108, 111, 114, 118, 119, 121, 122, 125, 127, 135, 138, 138, 141, 144, 144, 145, 146, 149, 151, 155, 161, 161, 166, 173, 174, 175, 177, 183, 191, 201, 202, 216, 217, 223, 228, 242, 243, 245, 265, 271, 274, 279, 286, 288, 289, 300, 301, 309, 313, 313, 314, 354, 356, 360, 365, 374, 377, 379, 380, 387, 390, 397, 397, 428, 433, 433, 437, 486, 490, 495, 500, 501, 502, 506, 510, 538, 539, 540, 541, 557, 558, 563, 564, 574, 576, 576, 585, 589, 592, 593, 594, 629, 634, 637, 638, 644, 646, 648, 650, 955, 957, 964, 966, 970, 970, 974, 976, 985, 986, 1000, 1004, 1009, 1010, 1010, 1017, 1024, 1027, 1028, 1045, 1049, 1062, 1062, 1065, 1076, 1091, 1092, 1096, 1113, 1128, 1140, 1141], "q = (0, 0, 1/2)": [38, 38, 45, 45, 59, 59, 63, 63, 69, 69, 69, 69, 75, 75, 83, 83, 87, 87, 96, 96, 99, 99, 104, 104, 110, 110, 112, 112, 119, 119, 126, 126, 127, 127, 132, 132, 135, 135, 147, 147, 148, 148, 159, 159, 160, 160, 163, 163, 168, 168, 178, 178, 191, 191, 205, 205, 211, 211, 218, 218, 241, 241, 246, 246, 273, 273, 275, 275, 292, 292, 303, 303, 309, 309, 321, 321, 355, 355, 362, 362, 376, 376, 379, 379, 391, 391, 394, 394, 430, 430, 435, 435, 488, 488, 495, 495, 500, 500, 506, 506, 538, 538, 541, 541, 557, 557, 564, 564, 574, 574, 582, 582, 592, 592, 598, 598, 632, 632, 634, 634, 641, 641, 651, 651, 957, 957, 967, 967, 971, 971, 973, 973, 986, 986, 1004, 1004, 1011, 1011, 1016, 1016, 1028, 1028, 1044, 1044, 1053, 1053, 1055, 1055, 1084, 1084, 1109, 1109, 1120, 1120, 1122, 1122], "q = (0, 1/2, 0)": [39, 39, 46, 46, 52, 52, 63, 63, 69, 69, 71, 71, 80, 80, 84, 84, 90, 90, 91, 91, 94, 94, 97, 97, 102, 102, 119, 119, 123, 123, 128, 128, 135, 135, 138, 138, 140, 140, 144, 144, 148, 148, 152, 152, 156, 156, 159, 159, 171, 171, 180, 180, 189, 189, 199, 199, 214, 214, 223, 223, 242, 242, 246, 246, 276, 276, 280, 280, 291, 291, 298, 298, 309, 309, 314, 314, 353, 353, 365, 365, 377, 377, 381, 381, 390, 390, 397, 397, 431, 431, 435, 435, 487, 487, 500, 500, 501, 501, 503, 503, 539, 539, 542, 542, 556, 556, 562, 562, 574, 574, 584, 584, 589, 589, 594, 594, 630, 630, 639, 639, 642, 642, 651, 651, 959, 959, 960, 960, 970, 970, 975, 975, 997, 997, 1003, 1003, 1007, 1007, 1016, 1016, 1029, 1029, 1043, 1043, 1051, 1051, 1063, 1063, 1077, 1077, 1102, 1102, 1118, 1118, 1129, 1129], "q = (1/2, 1/2, 0)": [44, 44, 57, 57, 60, 60, 63, 63, 68, 68, 69, 69, 73, 73, 78, 78, 89, 89, 94, 94, 102, 102, 103, 103, 108, 108, 112, 112, 119, 119, 125, 125, 131, 131, 132, 132, 139, 139, 143, 143, 145, 145, 151, 151, 156, 156, 162, 162, 165, 165, 179, 179, 189, 189, 197, 197, 219, 219, 226, 226, 242, 242, 253, 253, 274, 274, 281, 281, 290, 290, 296, 296, 310, 310, 314, 314, 352, 352, 366, 366, 379, 379, 381, 381, 387, 387, 397, 397, 431, 431, 435, 435, 487, 487, 497, 497, 501, 501, 509, 509, 538, 538, 541, 541, 557, 557, 563, 563, 576, 576, 583, 583, 589, 589, 593, 593, 633, 633, 639, 639, 642, 642, 649, 649, 958, 958, 960, 960, 970, 970, 975, 975, 996, 996, 1002, 1002, 1005, 1005, 1012, 1012, 1024, 1024, 1039, 1039, 1059, 1059, 1062, 1062, 1083, 1083, 1091, 1091, 1121, 1121, 1141, 1141], "q = (1/2, 1/2, 1/2)": [47, 47, 53, 53, 62, 62, 64, 64, 67, 67, 68, 68, 78, 78, 81, 81, 85, 85, 88, 88, 97, 97, 103, 103, 112, 112, 115, 115, 120, 120, 121, 121, 131, 131, 136, 136, 141, 141, 144, 144, 150, 150, 153, 153, 158, 158, 160, 160, 168, 168, 172, 172, 180, 180, 201, 201, 220, 220, 224, 224, 248, 248, 250, 250, 275, 275, 277, 277, 291, 291, 298, 298, 308, 308, 318, 318, 352, 352, 366, 366, 379, 379, 380, 380, 388, 388, 394, 394, 433, 433, 433, 433, 488, 488, 495, 495, 501, 501, 508, 508, 538, 538, 541, 541, 558, 558, 566, 566, 577, 577, 581, 581, 590, 590, 593, 593, 633, 633, 639, 639, 645, 645, 646, 646, 959, 959, 960, 960, 972, 972, 973, 973, 998, 998, 1000, 1000, 1007, 1007, 1010, 1010, 1032, 1032, 1039, 1039, 1054, 1054, 1058, 1058, 1080, 1080, 1093, 1093, 1131, 1131, 1132, 1132], "q = (1/2, 0, 1/2)": [49, 49, 52, 52, 57, 57, 62, 62, 64, 64, 71, 71, 74, 74, 80, 80, 88, 88, 89, 89, 97, 97, 103, 103, 110, 110, 116, 116, 118, 118, 122, 122, 129, 129, 132, 132, 140, 140, 146, 146, 148, 148, 150, 150, 157, 157, 166, 166, 170, 170, 176, 176, 185, 185, 202, 202, 217, 217, 224, 224, 241, 241, 255, 255, 273, 273, 278, 278, 292, 292, 299, 299, 310, 310, 318, 318, 355, 355, 362, 362, 375, 375, 381, 381, 389, 389, 395, 395, 430, 430, 436, 436, 488, 488, 495, 495, 501, 501, 508, 508, 538, 538, 542, 542, 559, 559, 565, 565, 574, 574, 582, 582, 590, 590, 594, 594, 630, 630, 639, 639, 644, 644, 648, 648, 956, 956, 966, 966, 972, 972, 973, 973, 986, 986, 1001, 1001, 1006, 1006, 1014, 1014, 1028, 1028, 1042, 1042, 1053, 1053, 1066, 1066, 1074, 1074, 1097, 1097, 1126, 1126, 1136, 1136], "q = (0, 1/2, 1/2)": [52, 52, 52, 52, 54, 54, 59, 59, 66, 66, 73, 73, 74, 74, 81, 81, 84, 84, 97, 97, 101, 101, 102, 102, 109, 109, 114, 114, 121, 121, 125, 125, 134, 134, 135, 135, 138, 138, 143, 143, 150, 150, 154, 154, 160, 160, 165, 165, 169, 169, 173, 173, 180, 180, 205, 205, 214, 214, 220, 220, 244, 244, 245, 245, 276, 276, 276, 276, 292, 292, 298, 298, 311, 311, 317, 317, 353, 353, 365, 365, 379, 379, 380, 380, 387, 387, 395, 395, 432, 432, 433, 433, 488, 488, 495, 495, 500, 500, 506, 506, 538, 538, 541, 541, 557, 557, 564, 564, 576, 576, 581, 581, 592, 592, 596, 596, 633, 633, 636, 636, 643, 643, 649, 649, 959, 959, 960, 960, 972, 972, 973, 973, 999, 999, 1002, 1002, 1009, 1009, 1016, 1016, 1027, 1027, 1038, 1038, 1054, 1054, 1066, 1066, 1070, 1070, 1109, 1109, 1116, 1116, 1128, 1128]}, "dispersion_cm-1": {"(ζ, 0, 0)": {"ζ = 0": [0, 0, 0, 51, 52, 54, 59, 60, 62, 62, 71, 73, 77, 79, 85, 85, 90, "…", 1101, 1115, 1117, 1122, 1150], "ζ = 1/4*": [20, 26, 42, 50, 52, 58, 63, 63, 64, 65, 70, 72, 74, 78, 79, "…", 1096, 1113, 1125, 1128, 1148], "ζ = 1/2": [35, 37, 48, 53, 54, 61, 62, 63, 63, 67, 70, 70, 77, 78, 80, "…", 1096, 1113, 1128, 1140, 1141]}, "(0, ζ, 0)": {"ζ = 0": [0, 0, 0, 50, 51, 54, 59, 60, 62, 62, 72, 73, 77, 78, 85, 86, 89, "…", 1105, 1117, 1122, 1125, 1130], "ζ = 1/4*": [20, 25, 43, 50, 54, 57, 58, 60, 61, 62, 69, 71, 78, 82, 85, "…", 1104, 1117, 1120, 1127, 1130], "ζ = 1/2": [39, 39, 46, 46, 52, 52, 63, 63, 69, 69, 71, 71, 80, 80, 84, 84, 90, 90, 91, 91, 94, 94, 97, 97, 102, 102, 119, 119, 123, 123, "…", 1063, 1063, 1077, 1077, 1102, 1102, 1118, 1118, 1129, 1129]}, "(0, 0, ζ)": {"ζ = 0": [0, 0, 0, 51, 51, 54, 59, 60, 62, 62, 71, 73, 77, 80, 85, 85, 89, "…", 1115, 1117, 1120, 1122, 1125], "ζ = 1/4*": [19, 24, 37, 52, 53, 57, 58, 62, 65, 67, 69, 74, 76, 78, 80, "…", 1114, 1116, 1121, 1122, 1124], "ζ = 1/2": [38, 38, 45, 45, 59, 59, 63, 63, 69, 69, 69, 69, 75, 75, 83, 83, 87, 87, 96, 96, 99, 99, 104, 104, 110, 110, 112, 112, 119, 119, "…", 1055, 1055, 1084, 1084, 1109, 1109, 1120, 1120, 1122, 1122]}}, "density_of_states": {"bin_width_cm-1": 100, "percent_of_modes": [14, 21, 11, 11, 5, 13, 5, 0, 0, 6, 11, 3]}, "mean_frequency_cm-1": 445, "mean_frequency_by_element_cm-1": {"Ba": 94, "Zn": 189, "P": 642, "O": 503}, "debye_temperature_of_the_mean_frequency_K": 853, "widest_gap_cm-1": 301, "branch_groups": [{"branches": 60, "range_cm-1": [0, 230], "kinetic_energy_percent": {"O": 43, "Zn": 29, "Ba": 20}}, {"branches": 16, "range_cm-1": [239, 332], "kinetic_energy_percent": {"O": 62, "Zn": 24, "P": 14}}, {"branches": 4, "range_cm-1": [352, 366], "kinetic_energy_percent": {"O": 68, "Zn": 20, "P": 11}}, {"branches": 8, "range_cm-1": [374, 398], "kinetic_energy_percent": {"O": 79, "Zn": 11}}, {"branches": 4, "range_cm-1": [428, 438], "kinetic_energy_percent": {"O": 91}}, {"branches": 8, "range_cm-1": [485, 510], "kinetic_energy_percent": {"O": 94}}, {"branches": 4, "range_cm-1": [537, 543], "kinetic_energy_percent": {"O": 76, "P": 22}}, {"branches": 12, "range_cm-1": [555, 600], "kinetic_energy_percent": {"O": 74, "P": 24}}, {"branches": 8, "range_cm-1": [629, 654], "kinetic_energy_percent": {"O": 77, "P": 20}}, {"branches": 8, "range_cm-1": [955, 976], "kinetic_energy_percent": {"O": 96}}, {"branches": 24, "range_cm-1": [985, 1151], "kinetic_energy_percent": {"O": 60, "P": 40}}], "zero_point_energy_meV_per_atom": 82.7, "vibrational_free_energy_meV_per_atom": {"50 K": 82, "100 K": 80, "200 K": 69, "298 K": 51, "600 K": -36, "1000 K": -204}, "vibrational_entropy_J_per_K_mol_atoms": {"50 K": 2.3, "100 K": 6.6, "200 K": 14.3, "298 K": 20.4, "600 K": 34.2, "1000 K": 45.9}, "isochoric_heat_capacity_J_per_K_mol_atoms": {"50 K": 4.2, "100 K": 8.5, "200 K": 13.8, "298 K": 17.1, "600 K": 21.9, "1000 K": 23.7}, "isochoric_specific_heat_at_298_K_J_per_g_K": 0.486, "mean_on_site_force_constant_N_per_m": {"Ba": 92, "Zn": 194, "P": 1011, "O": 341}, "rms_displacement_along_one_axis_at_298_K_Å": {"Ba": 0.103, "Zn": 0.101, "P": 0.088, "O": 0.121}, "rms_displacement_along_one_axis_at_0_K_Å": {"Ba": 0.04, "Zn": 0.045, "P": 0.043, "O": 0.063}, "rms_displacement_by_axis_at_298_K_Å": {"Ba": {"a": 0.098, "b": 0.096, "c": 0.116}, "Zn": {"a": 0.104, "b": 0.094, "c": 0.104}, "P": {"a": 0.088, "b": 0.084, "c": 0.091}, "O": {"a": 0.121, "b": 0.119, "c": 0.121}}}, "ground_state": {"method": "r²SCAN", "program": "dft", "energy_above_hull_meV_per_atom": 0, "magnetic_order": "none"}, "notes_on_the_results": {"notes": ["The zone's boundary is listed only where a wave doubles the cell. The softest mode there has 33% of its kinetic energy on Ba, 31% on O and 27% on Zn, and moves the atoms mostly along c. O moves furthest."]}, "run_times": {"this_property": ["r²SCAN single point, 352 runs: from 10 s (52 atoms, 16 k-points) to 56 s (104 atoms, 8 k-points) on 16 vCPUs (AMD EPYC), summing to 2.9 h.", "r²SCAN DFPT permittivity and Born charges with their ground state (52 atoms, 16 k-points, further k-points of its own for the field's response): 53 s on 16 vCPUs (AMD EPYC).", "phonopy, phonon spectrum and thermal properties from given force constants (52 atoms): 21 s on 4 vCPUs (AMD EPYC).", "phonopy, phonon density of states from given force constants (52 atoms): 7 s on 4 vCPUs (AMD EPYC).", "phonopy, phonon dispersion from given force constants (52 atoms): 3 s on 4 vCPUs (AMD EPYC).", "Together these used 47 vCPU-hours."]}}